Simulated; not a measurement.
{"material": "amorphous SiO₂/largely crystalline HfO₂ with an oxide layer of 50% Hg and 50% Lu", "family": "dipole layers between amorphous silica and largely crystalline hafnia", "design": {"dopant": "Lu", "codopant": "Hg", "share": 50}, "added_cations_1e14_per_cm2": {"Hg": 3.63, "Lu": 3.63}, "method": "Learned potentials made this structure. NEP89 quenched the two films, and PET-MAD relaxed them, and then, with every mass set to 25 u, melted the middle of the stack at 5000 K, held it at 3200 K for 4.5 ps, cooled it to 1400 K in 9 ps and then to 100 K, and relaxed it. r²SCAN at 500 eV (PAW, Γ point, dipole correction) then relaxed it for up to 12 steps, towards 0.12 eV/Å. Atoms tagged 0 stayed where the potentials put them, and those tagged 2 moved as one body. The undoped stacks' and crystalline oxides' values were calculated beforehand in the DFT code, with the same PAW files. A threshold shift is the vacuum step of a blank, which is the same stack with a layer of HfO₂, less this stack's.", "check_against_measurements": "This method missed its check: for six elements, differences between mean shifts were 0.32 V off, where 0.25 was allowed and predicting no change gives 0.44. That supports a large change's direction, and not its size. The other quantities are unchecked. No measured shift was compared for Hg. No measured shift was compared for Lu.", "limits": "There is no silicon channel, gate metal or fixed charge, and the layer was put at the interface by hand. The potentials have no explicit long-range electrostatics. PET-MAD's energies favour large dipoles more than r²SCAN's do, so it probably exaggerates differences between layers. The slab's free faces can set its gap. The melt's height is fixed by an assumed volume for each oxide, which the added thickness mostly repeats.", "note": "This is one small glass. Its step scatters from glass to glass by 0.6 to 1.2 V, depending on the layer, so only the mean of many is a prediction. A state's shares are as the DFT code divides it among the atoms, and another division would give other shares.", "zero_of_the_shifts": "The blank only adds HfO₂ to HfO₂, which should shift nothing, yet its vacuum step lies 0.26 ± 0.05 V from that of the stack with no layer, for an unknown cause. So the zero of these shifts is unsure by about that much, and those from the blank were mostly more negative than the measured ones.", "left_out_of_the_mean_because": "the gap was under 0.2 eV", "r2SCAN": {"vacuum_step_hafnia_less_silica_eV": -1.354, "slab_gap_eV": 0.012, "highest_filled_state_shares": {"O": 0.86, "Si": 0.03, "Hf": 0.02, "Hg": 0.06, "Lu": 0.03}, "lowest_empty_state_shares": {"O": 0.81, "Si": 0.04, "Hf": 0.02, "Hg": 0.11, "Lu": 0.02}, "threshold_shift_V": 0.078, "largest_force_left_eV_per_angstrom": 0.248, "dopants": {"Hg": {"effective_coordination_number": 1.97, "oxygen_bond_angstrom": 2.073, "share_of_its_oxygens_on_Si": 0.57, "share_of_its_oxygens_on_Hf": 0.29}, "Lu": {"effective_coordination_number": 5.02, "oxygen_bond_angstrom": 2.172, "share_of_its_oxygens_on_Si": 0.42, "share_of_its_oxygens_on_Hf": 0.68}}, "Si_O_Si_bridges": 39, "oxygens_on_one_Si": 17, "O_O_bonds": 0}, "structure_from_the_learned_potentials": {"cell_angstrom": [10.5, 10.5, 29.0], "elements": "O O O O O O Si O Si Si Si O O O O O Si Si Si O O O O O O Si Si Si O O O Si O O O O Si O O O O Si O O O O Si Si O O Si Si O O Si O O O O O Si Si Si Si O O O Si O O O Si O O Hf O O Hf Hf Hf O O O Hf O O O O Hf O O O Hf O O Hf O O O O Hf O Hf O O Hf O O O O O O Hf Hf Hf O Hf Hf O O O Hf Hf O Hf O O O Hf O Hf O O O O O O O O Hf Hf O O Hf O O O Hg O O O O Hg Lu O Hg Lu Lu Hg O Lu O", "tags": "010001100100101110101101100111011110100001101111011100001100000110101010222211121121122122122121222111221222211122111111122211121211212121222211111111111111111111", "positions_angstrom": [[2.609, 7.785, 8.208], [9.454, 3.26, 13.084], [5.663, 5.964, 8.425], [4.306, 8.141, 6.26], [8.296, 1.01, 6.096], [7.134, 10.089, 12.914], [7.028, 9.941, 14.566], [8.242, 5.737, 7.42], [5.286, 4.387, 8.359], [10.001, 4.194, 11.906], [10.488, 8.053, 6.374], [6.395, 3.799, 7.349], [5.914, 4.621, 17.981], [2.153, 3.563, 5.64], [5.379, 3.784, 9.818], [1.168, 9.695, 9.519], [2.439, 4.332, 11.388], [8.825, 5.439, 5.933], [1.269, 8.108, 9.076], [3.838, 4.085, 7.697], [4.695, 1.13, 10.18], [3.6, 5.326, 11.851], [0.274, 1.742, 5.93], [7.79, 0.707, 15.257], [3.813, 7.559, 19.817], [6.728, 1.001, 6.426], [0.624, 3.317, 6.174], [2.096, 4.073, 16.469], [7.83, 6.696, 9.678], [1.236, 7.173, 10.348], [6.477, 1.127, 8.054], [5.69, 0.252, 9.255], [1.066, 4.619, 12.249], [6.723, 9.938, 10.282], [5.382, 2.838, 12.168], [6.797, 8.0, 7.444], [0.896, 3.43, 9.292], [1.538, 8.068, 5.856], [9.853, 0.628, 8.124], [2.889, 5.972, 6.184], [6.051, 10.086, 6.003], [7.792, 6.303, 11.251], [1.281, 1.833, 9.381], [4.785, 4.361, 5.28], [2.491, 9.777, 15.023], [2.047, 4.437, 9.798], [4.195, 1.86, 11.606], [0.302, 0.547, 9.436], [9.567, 6.902, 5.636], [10.16, 3.629, 10.344], [6.618, 9.071, 11.714], [7.322, 4.387, 17.107], [9.976, 4.324, 5.604], [4.895, 9.647, 8.324], [7.15, 6.618, 8.237], [6.222, 2.207, 5.443], [5.129, 8.57, 11.949], [9.184, 5.622, 11.744], [7.487, 4.775, 5.171], [0.604, 3.731, 7.728], [3.409, 4.463, 6.163], [5.507, 8.925, 7.006], [6.265, 3.812, 5.729], [6.333, 3.67, 11.151], [2.88, 2.787, 11.468], [0.049, 7.833, 8.025], [7.66, 8.606, 15.168], [2.859, 7.511, 6.624], [7.659, 2.868, 10.873], [9.984, 9.557, 6.025], [7.635, 7.79, 11.879], [9.77, 0.587, 6.517], [8.937, 3.566, 21.815], [1.944, 8.817, 21.822], [7.188, 10.231, 22.301], [3.688, 1.171, 23.829], [0.064, 7.372, 14.115], [2.037, 8.712, 19.565], [10.396, 0.8, 18.608], [5.439, 2.318, 23.403], [5.629, 1.935, 18.584], [5.288, 9.958, 18.012], [3.693, 8.862, 23.781], [3.814, 6.235, 18.139], [5.214, 7.541, 17.422], [1.941, 6.095, 22.013], [7.19, 6.422, 23.825], [8.526, 1.813, 18.921], [7.189, 4.981, 22.299], [1.94, 3.567, 21.818], [2.101, 3.052, 15.188], [5.442, 3.564, 21.816], [3.689, 10.23, 22.304], [0.118, 1.498, 16.707], [8.939, 8.815, 21.819], [5.406, 3.563, 19.686], [0.191, 6.422, 23.827], [5.438, 0.844, 22.015], [7.19, 1.172, 23.825], [4.106, 7.693, 14.91], [2.006, 3.747, 19.641], [7.614, 2.896, 16.54], [8.938, 2.319, 23.4], [3.691, 3.613, 23.775], [1.937, 5.589, 18.694], [1.942, 7.566, 23.405], [1.94, 0.845, 22.014], [0.189, 1.173, 23.828], [3.691, 6.42, 23.825], [3.554, 2.422, 20.01], [7.182, 7.567, 19.213], [1.825, 10.492, 18.467], [0.19, 10.232, 22.303], [3.69, 4.981, 22.299], [9.0, 3.493, 19.77], [3.905, 4.902, 19.969], [3.97, 9.065, 16.419], [1.818, 1.146, 15.656], [7.195, 4.319, 20.289], [0.272, 0.852, 14.253], [3.29, 5.17, 16.462], [5.44, 7.567, 23.401], [1.94, 2.318, 23.403], [0.189, 8.863, 23.778], [5.574, 8.69, 19.616], [0.395, 2.435, 19.678], [2.404, 3.021, 17.758], [8.94, 0.842, 22.013], [10.461, 5.922, 18.204], [5.438, 8.816, 21.816], [3.789, 0.964, 18.64], [7.172, 9.912, 20.224], [5.44, 6.093, 22.01], [0.047, 10.01, 20.213], [7.187, 8.864, 23.775], [9.256, 7.386, 17.688], [7.19, 3.615, 23.777], [3.752, 10.079, 20.167], [0.187, 3.614, 23.774], [0.189, 4.982, 22.3], [8.94, 7.567, 23.404], [8.94, 6.094, 22.013], [8.686, 4.674, 18.13], [8.925, 8.616, 19.506], [3.78, 0.779, 12.671], [3.573, 0.707, 16.66], [0.604, 4.729, 16.659], [0.65, 7.305, 12.233], [0.038, 4.865, 20.098], [6.63, 5.229, 11.61], [7.392, 5.495, 15.977], [0.341, 7.588, 19.554], [3.829, 6.277, 13.562], [7.186, 0.915, 17.52], [8.878, 9.977, 18.04], [10.455, 9.349, 14.31], [7.329, 7.365, 16.785], [3.991, 9.458, 13.456], [8.99, 1.23, 10.881], [2.658, 8.045, 17.637], [9.263, 2.258, 14.981], [5.433, 9.962, 14.973]]}, "structure_after_r2SCAN": {"cell_angstrom": [10.5, 10.5, 29.0], "elements": "O O O O O O Si O Si Si Si O O O O O Si Si Si O O O O O O Si Si Si O O O Si O O O O Si O O O O Si O O O O Si Si O O Si Si O O Si O O O O O Si Si Si Si O O O Si O O O Si O O Hf O O Hf Hf Hf O O O Hf O O O O Hf O O O Hf O O Hf O O O O Hf O Hf O O Hf O O O O O O Hf Hf Hf O Hf Hf O O O Hf Hf O Hf O O O Hf O Hf O O O O O O O O Hf Hf O O Hf O O O Hg O O O O Hg Lu O Hg Lu Lu Hg O Lu O", "tags": "010001100100101110101101100111011110100001101111011100001100000110101010222211121121122122122121222111221222211122111111122211121211212121222211111111111111111111", "positions_angstrom": [[2.609, 7.785, 8.208], [9.571, 3.323, 12.904], [5.663, 5.964, 8.425], [4.306, 8.141, 6.26], [8.296, 1.01, 6.096], [7.466, 10.256, 12.575], [7.307, 10.146, 14.221], [8.242, 5.737, 7.42], [5.286, 4.387, 8.359], [10.14, 4.281, 11.773], [10.488, 8.053, 6.374], [6.395, 3.799, 7.349], [6.553, 4.961, 17.522], [2.153, 3.563, 5.64], [5.424, 3.766, 9.822], [1.177, 9.693, 9.522], [2.561, 4.335, 11.315], [8.825, 5.439, 5.933], [1.271, 8.104, 9.063], [3.838, 4.085, 7.697], [4.834, 0.993, 10.361], [3.743, 5.292, 11.774], [0.274, 1.742, 5.93], [8.034, 0.912, 14.94], [4.445, 7.907, 19.372], [6.728, 1.001, 6.426], [0.624, 3.317, 6.174], [2.743, 4.295, 16.033], [7.849, 6.728, 9.661], [1.256, 7.175, 10.353], [6.477, 1.127, 8.054], [5.763, 0.216, 9.233], [1.194, 4.67, 12.166], [6.984, 9.94, 10.046], [5.474, 2.886, 12.195], [6.797, 8.0, 7.444], [0.996, 3.418, 9.242], [1.538, 8.068, 5.856], [9.853, 0.628, 8.124], [2.889, 5.972, 6.184], [6.051, 10.086, 6.003], [7.902, 6.339, 11.221], [1.354, 1.814, 9.334], [4.785, 4.361, 5.28], [2.782, 9.797, 14.746], [2.156, 4.419, 9.738], [4.294, 1.9, 11.669], [0.331, 0.558, 9.41], [9.567, 6.902, 5.636], [10.253, 3.653, 10.264], [6.915, 9.136, 11.49], [7.945, 4.646, 16.657], [9.976, 4.324, 5.604], [4.895, 9.647, 8.324], [7.15, 6.618, 8.237], [6.222, 2.207, 5.443], [5.403, 8.674, 11.638], [9.325, 5.693, 11.658], [7.487, 4.775, 5.171], [0.604, 3.731, 7.728], [3.409, 4.463, 6.163], [5.507, 8.925, 7.006], [6.265, 3.812, 5.729], [6.402, 3.718, 11.138], [2.962, 2.77, 11.421], [0.049, 7.833, 8.025], [8.017, 8.865, 14.846], [2.859, 7.511, 6.624], [7.744, 2.929, 10.87], [9.984, 9.557, 6.025], [7.856, 7.841, 11.842], [9.77, 0.587, 6.517], [9.567, 3.945, 21.337], [2.574, 9.196, 21.344], [7.818, 10.61, 21.822], [4.318, 1.55, 23.351], [0.286, 7.525, 14.18], [2.628, 9.055, 19.154], [11.077, 1.129, 18.042], [6.069, 2.697, 22.925], [6.192, 2.273, 18.127], [5.764, 10.307, 17.505], [4.323, 9.241, 23.302], [4.396, 6.536, 17.717], [5.732, 7.846, 16.883], [2.57, 6.474, 21.534], [7.82, 6.8, 23.346], [9.209, 2.1, 18.466], [7.819, 5.359, 21.821], [2.57, 3.946, 21.34], [2.775, 3.362, 14.695], [6.072, 3.943, 21.338], [4.319, 10.609, 21.825], [0.882, 1.724, 16.101], [9.569, 9.194, 21.34], [6.028, 3.906, 19.235], [0.821, 6.8, 23.348], [6.068, 1.222, 21.536], [7.82, 1.551, 23.347], [4.369, 7.864, 14.57], [2.62, 4.064, 19.205], [8.188, 3.114, 16.202], [9.568, 2.697, 22.922], [4.321, 3.992, 23.296], [2.551, 5.887, 18.248], [2.572, 7.945, 22.926], [2.57, 1.224, 21.536], [0.819, 1.552, 23.349], [4.321, 6.798, 23.347], [4.166, 2.76, 19.579], [7.736, 7.996, 18.748], [2.48, 10.767, 18.027], [0.819, 10.611, 21.825], [4.32, 5.359, 21.82], [9.629, 3.8, 19.308], [4.544, 5.256, 19.503], [4.394, 9.359, 16.053], [2.474, 1.364, 14.749], [7.829, 4.646, 19.801], [0.588, 0.972, 13.718], [3.903, 5.448, 15.989], [6.07, 7.946, 22.922], [2.57, 2.697, 22.924], [0.819, 9.242, 23.3], [6.114, 9.114, 19.188], [1.052, 2.765, 19.126], [3.143, 3.313, 17.336], [9.569, 1.221, 21.534], [11.083, 6.225, 17.738], [6.068, 9.194, 21.337], [4.317, 1.38, 18.101], [7.769, 10.356, 19.651], [6.07, 6.471, 21.532], [0.668, 10.356, 19.698], [7.817, 9.243, 23.297], [9.812, 7.674, 17.28], [7.82, 3.994, 23.298], [4.385, 10.47, 19.689], [0.816, 3.993, 23.295], [0.819, 5.361, 21.822], [9.57, 7.946, 22.925], [9.57, 6.473, 21.534], [9.313, 4.964, 17.65], [9.578, 8.956, 19.024], [3.777, 0.961, 12.888], [3.981, 1.007, 16.086], [1.257, 4.948, 16.266], [0.759, 7.361, 12.258], [0.646, 5.192, 19.619], [6.738, 5.268, 11.611], [8.006, 5.715, 15.487], [0.943, 7.902, 19.101], [4.052, 6.174, 13.532], [7.742, 1.119, 17.269], [9.581, 10.283, 17.521], [10.689, 9.532, 14.122], [7.852, 7.545, 16.42], [4.116, 9.381, 13.054], [9.112, 1.282, 10.976], [3.173, 8.263, 17.271], [9.656, 2.348, 14.726], [5.693, 10.061, 14.456]]}, "run_times": ["melt and quench of 2 cells with the learned potential PET-MAD, 64 runs (162 atoms): 2,402 to 5,779 s each on 4 vCPUs (AMD EPYC, Intel Xeon).", "r²SCAN relaxation, 122 runs (162 atoms): 155 to 1,559 s each on 16 vCPUs (AMD EPYC, Intel Xeon).", "HSE06 single point, 3 runs (162 atoms): 502 to 911 s each on 16 vCPUs (AMD EPYC, Intel Xeon)."]}